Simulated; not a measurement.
{"formula": "La7PBr12", "space_group": "R-3", "property": "band gap under pressure", "method": {"name": "r²SCAN+rVV10, from cells of slightly less and more volume with the shape and atoms relaxed, at 0 K", "program": "dft", "known_error": "In our tests of r²SCAN on nine mostly stiff crystals without moments, the gap's dE/d ln V was on average 1.0 eV from the measured one and its dE/dP 7 meV per GPa, though a soft crystal's error per GPa can be many times that."}, "caution": "Some of these results are doubtful; see the notes after them.", "values": {"gap_slope_with_pressure_meV_per_GPa": null, "gap_slope_with_log_volume_eV": null, "least_direct_gap_slope_with_log_volume_eV": null, "hydrostatic_bulk_modulus_GPa": 19.4}, "structure": {"cell": {"a": 15.176, "c": 10.322}, "sites": [["La", "3a", 0, 0, 0], ["La", "18f", 0.0476, 0.1694, 0.3459], ["P", "3b", 0, 0, 0.5], ["Br", "18f", 0.0203, 0.5888, 0.1677], ["Br", "18f", 0.0515, 0.1847, 0.8407]], "relaxed_in": "r²SCAN+rVV10", "starting_structure": "a calculated one from the Alexandria database"}, "ground_state": {"method": "r²SCAN+rVV10", "program": "dft", "energy_above_hull_meV_per_atom": 26, "band_gap_eV": 0.06, "magnetic_order": "none"}, "notes_on_the_results": {"notes": ["With 1% less and more volume (steps of 0.01 in ln V), and the shape and atoms relaxed, the pressure changes by +0.20 and −0.19 GPa, which is a bulk modulus of 19.4 GPa. Each 1% of volume changes a by 0.26% and c by 0.48%.", "The r²SCAN+rVV10 gap falls under 0.05 eV, which counts as none, when squeezed, so no slope is given. From the squeezed cell to the stretched one, the conduction bands begin 0.019, 0.053 and 0.085 eV above the top of the valence bands.", "Its elastic constants give a hydrostatic bulk modulus of 20.6 GPa instead, so the modulus and any slopes are rough.", "The remaining notes are on the crystal's structure and ground state.", "In r²SCAN+rVV10, a gap as narrow as this crystal's is often half the real one, or less."]}, "run_times": {"this_property": ["r²SCAN+rVV10 relaxation in a fixed cell, 7 runs (20 atoms, 4×4×4 k-mesh): from 12 s (3 steps) to 48 s (5 steps) on 16 vCPUs, summing to 3.0 min.", "r²SCAN+rVV10 single point with band energies, 3 runs (20 atoms, 4×4×4 k-mesh, bands at 84 k-points): 45 to 61 s each on 16 vCPUs (Intel Xeon), summing to 2.5 min.", "Together these used 89 vCPU-minutes."]}}